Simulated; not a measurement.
{"material": "RhSn₂ on GaN(10-10)", "family": "contacts to nitride semiconductors", "design": {"semiconductor": "GaN", "face": "(10-10)", "contact": "RhSn2"}, "name": "RhSn₂ on GaN(10-10)", "semiconductor": "GaN", "semiconductor_face": "(10-10)", "contact": "RhSn2", "contact_structure": "relaxed from COD 1523795", "contact_space_group": "I4/mcm", "spin": "none, so any magnetic order is left out", "terminating_element": null, "segregated_element": null, "method": "Periodic cells of alternating semiconductor and contact, each with two interfaces and its own orientation of the contact, which takes the strain. The learned potential PET-MAD chose each cell's endings and arrangement. Our DFT code then relaxed all but the semiconductor's middle in r²SCAN (PAW, 480 eV). A barrier joins r²SCAN's Fermi level to the bulk's HSE06 band edges through the electrostatic potential in that middle, with spin–orbit coupling in the valence edge. It and the interface energy are means of the cell's two interfaces. The interface energy is against the bulk semiconductor and the strained contact, whose strain energy is the learned potential's, at the chemical potentials given, which are in the middle of any range that is left free, and against the pure element for any added atoms. That with no reservoir has each cell at the potentials that favour it least, of those that the two crystals allow. A relaxation has settled once its forces are under 0.12 eV/Å and the next step promises under 0.03 eV, or once they are under 0.35 eV/Å and two steps have gained under 0.03 eV.", "check_against_measurements": {"summary": "This method failed its comparison with measurements on such contacts. Against published electron barriers of 13 contacts on GaN and AlN, it was 1.16 eV off (root mean square), though studies of n-type and p-type layers differ by more than that among themselves. Within one study, the difference between two contacts was 1.00 eV off, which is worse than the 0.42 eV of predicting none. AlGaN₂, BN, most compounds and interface energies are unchecked. That comparison came before the search was made to favour stoichiometric faces, and a rerun of most of its cases was still worse than predicting none. The calculated gaps of GaN and AlN are 3.15 and 5.61 eV, against a measured 3.43 (Liu et al., MRS Proceedings) and 6.02 (Physical Review B 82, 075208, 2010). So these values are this method's, and aren't known to be a real contact's.", "properties": {}}, "notes": ["every interface is clean and at 0 K; the search lets the outer 3 to 4 Å of each crystal mix, which for a reactive metal can take up most or all of the contact, as that may be only 11 Å thick", "the search is short and can miss the lowest arrangement, and the barriers have no image lowering or band bending", "the k-mesh is shifted to leave out the zone's centre, so states at a band's very edge aren't sampled; a negative barrier means that the Fermi level lies in the band, and its size is rough", "VASP supplied the band edges' small steps from the k-mesh to the true extrema, and the spin–orbit shift", "in choosing the cells, any more or less N than a stoichiometric face has was priced at whichever end of the semiconductor's range of chemical potentials favours it least"], "electron_barrier_eV": 1.26, "hole_barrier_eV": 1.9, "hse06_band_gap_eV": 3.15, "interface_energy_J_per_m2": 1.44, "interface_energy_with_no_reservoir_J_per_m2": 1.52, "values_are": "means over the cells", "cells_without_a_result": 0, "barrier_standard_error_eV": 0.19, "barrier_standard_error_is": "from the 0.27 eV by which such a contact's cells usually scatter", "chemical_potentials_against_the_elements_eV": {"Ga": -0.65, "N": -0.65, "Rh": -0.66, "Sn": -0.33}, "cells": [{"contact_face": "(112)", "contact_strains_percent": [5.2, -3.3], "area_angstrom2": 49.7, "formula": "Ga48N48Rh10Sn20", "electron_barrier_eV": 1.29, "hole_barrier_eV": 1.86, "interface_energy_J_per_m2": 1.28, "rough_electron_barriers_at_the_semiconductors_upper_and_lower_faces_from_the_field_in_its_middle_eV": [1.35, 1.23], "k_mesh": [6, 4, 1], "largest_force_eV_per_angstrom": 0.048, "relaxation_settled": true, "thickest_mixed_layer_angstrom": 0.0, "contact_atoms": 30, "contact_atoms_over_3.6_angstrom_from_the_semiconductors": 19, "structure_from_the_learned_potential": {"lattice_angstrom": [[0.0, 5.194, 0.0], [-9.565, 0.0, 0.0], [3.183, 2.356, 34.999]], "species": ["Sn", "Sn", "Rh", "Rh", "Sn", "Sn", "Rh", "Rh", "Sn", "Sn", "Sn", "Ga", "Ga", "N", "N", "N", "Ga", "N", "Ga", "Ga", "Ga", "N", "N", "Ga", "N", "N", "N", "Ga", "Ga", "N", "N", "N", "Ga", "Ga", "Ga", "Ga", "N", "Ga", "N", "Ga", "N", "Ga", "N", "Ga", "N", "Ga", "N", "Ga", "N", "Ga", "N", "Ga", "N", "Ga", "N", "Ga", "N", "Ga", "N", "Ga", "N", "Ga", "N", "Ga", "N", "Ga", "N", "Ga", "N", "Ga", "N", "Ga", "N", "Ga", "N", "Ga", "N", "Ga", "N", "Ga", "N", "Ga", "N", "Ga", "Ga", "Ga", "N", "N", "N", "N", "N", "Ga", "Ga", "N", "Ga", "Ga", "Ga", "N", "N", "Ga", "N", "Ga", "N", "N", "N", "Ga", "Ga", "Sn", "Sn", "Sn", "Rh", "Rh", "Sn", "Sn", "Rh", "Rh", "Sn", "Sn", "Sn", "Sn", "Rh", "Sn", "Sn", "Rh", "Sn", "Sn"], "cartesian_positions_angstrom": [[0.025, 4.024, -15.104], [-3.203, 4.025, -15.105], [-3.88, 1.418, -15.269], [-8.817, 1.417, -15.258], [-6.374, 0.085, -13.965], [-1.59, 1.389, -13.526], [-8.801, 5.25, -12.745], [-3.954, 0.059, -12.746], [-7.937, 2.649, -12.21], [-4.817, 2.654, -12.213], [-1.594, 3.874, -12.143], [-8.02, 5.161, -10.306], [-4.736, 5.162, -10.305], [-4.786, 3.196, -10.093], [-7.969, 3.195, -10.09], [-1.594, 3.31, -10.004], [-1.596, 5.189, -9.686], [-6.378, 0.586, -9.351], [-6.377, 2.539, -9.224], [-9.533, 2.606, -9.175], [-3.221, 2.606, -9.177], [-3.243, 0.668, -9.146], [-9.513, 0.668, -9.145], [-6.377, 5.172, -7.454], [-6.377, 3.214, -7.387], [-3.193, 3.24, -7.337], [-9.562, 3.239, -7.336], [-9.526, 5.19, -7.289], [-3.229, 5.19, -7.289], [-4.825, 0.638, -6.447], [-7.93, 0.638, -6.447], [-1.595, 0.638, -6.436], [-4.8, 2.595, -6.435], [-7.953, 2.595, -6.435], [-1.594, 2.599, -6.426], [-4.794, -0.0, -4.596], [-4.785, 3.237, -4.604], [-1.594, -0.001, -4.584], [-1.595, 3.239, -4.597], [-7.96, -0.0, -4.596], [-7.97, 3.237, -4.604], [-6.377, 2.599, -3.682], [-6.377, 0.642, -3.682], [-3.188, 2.599, -3.682], [-3.188, 0.642, -3.682], [0.0, 2.599, -3.682], [0.0, 0.642, -3.682], [-3.188, 0.002, -1.841], [-3.188, 3.239, -1.841], [0.0, 0.002, -1.841], [0.0, 3.239, -1.841], [-6.377, 0.002, -1.841], [-6.377, 3.239, -1.841], [-4.783, 2.599, -0.92], [-4.783, 0.642, -0.92], [-1.594, 2.599, -0.92], [-1.594, 0.642, -0.92], [-7.971, 2.599, -0.92], [-7.971, 0.642, -0.92], [-1.594, 0.002, 0.92], [-1.594, 3.239, 0.92], [-7.971, 0.002, 0.92], [-7.971, 3.239, 0.92], [-4.783, 0.002, 0.92], [-4.783, 3.239, 0.92], [-3.188, 2.599, 1.841], [-3.188, 0.642, 1.841], [0.0, 2.599, 1.841], [0.0, 0.642, 1.841], [-6.377, 2.599, 1.841], [-6.377, 0.642, 1.841], [0.0, 0.002, 3.682], [0.0, 3.239, 3.682], [-6.377, 0.002, 3.682], [-6.377, 3.239, 3.682], [-3.188, 0.002, 3.682], [-3.188, 3.239, 3.682], [-1.6, 2.602, 4.603], [-1.596, 0.644, 4.601], [-7.97, 2.596, 4.584], [-7.972, 0.643, 4.591], [-4.775, 2.602, 4.603], [-4.782, 0.644, 4.601], [-7.971, 5.191, 6.419], [-1.606, 5.204, 6.436], [-4.77, 5.204, 6.436], [-7.97, 3.237, 6.422], [-1.614, 3.246, 6.453], [-4.762, 3.246, 6.453], [0.003, 0.642, 7.334], [-6.38, 0.642, 7.334], [-0.008, 2.596, 7.317], [-6.366, 2.596, 7.318], [-3.188, 0.652, 7.374], [-3.187, 2.612, 7.428], [-0.019, 5.19, 9.16], [-6.357, 5.19, 9.16], [-9.553, 3.238, 9.159], [-6.388, 3.237, 9.16], [-3.188, 5.224, 9.222], [-3.188, 3.268, 9.316], [-7.971, 2.486, 9.986], [-7.971, 0.574, 10.091], [-4.796, 0.701, 10.062], [-1.58, 0.701, 10.062], [-1.538, 2.673, 10.235], [-4.835, 2.673, 10.238], [-7.968, 4.497, 11.959], [-4.738, 0.404, 12.216], [-1.631, 0.405, 12.216], [-0.744, 3.06, 12.656], [-5.614, 3.061, 12.661], [-7.963, 1.703, 13.478], [-3.178, 2.971, 13.879], [-5.624, 1.656, 15.126], [-0.744, 1.658, 15.126], [-9.555, 4.25, 15.043], [-6.383, 4.249, 15.043], [-3.186, 0.263, 15.737], [-7.97, 1.493, 16.649], [-5.519, 5.324, 17.448], [-4.694, 2.721, 17.443], [-1.679, 2.726, 17.443], [-0.874, 5.33, 17.446], [-7.958, 3.944, 18.259], [-3.186, 5.158, 19.203]]}, "structure_relaxed_in_r2scan": {"lattice_angstrom": [[0.0, 5.194, 0.0], [-9.565, 0.0, 0.0], [3.179, 2.398, 34.896]], "species": ["Sn", "Sn", "Rh", "Rh", "Sn", "Sn", "Rh", "Rh", "Sn", "Sn", "Sn", "Ga", "Ga", "N", "N", "N", "Ga", "N", "Ga", "Ga", "Ga", "N", "N", "Ga", "N", "N", "N", "Ga", "Ga", "N", "N", "N", "Ga", "Ga", "Ga", "Ga", "N", "Ga", "N", "Ga", "N", "Ga", "N", "Ga", "N", "Ga", "N", "Ga", "N", "Ga", "N", "Ga", "N", "Ga", "N", "Ga", "N", "Ga", "N", "Ga", "N", "Ga", "N", "Ga", "N", "Ga", "N", "Ga", "N", "Ga", "N", "Ga", "N", "Ga", "N", "Ga", "N", "Ga", "N", "Ga", "N", "Ga", "N", "Ga", "Ga", "Ga", "N", "N", "N", "N", "N", "Ga", "Ga", "N", "Ga", "Ga", "Ga", "N", "N", "Ga", "N", "Ga", "N", "N", "N", "Ga", "Ga", "Sn", "Sn", "Sn", "Rh", "Rh", "Sn", "Sn", "Rh", "Rh", "Sn", "Sn", "Sn", "Sn", "Rh", "Sn", "Sn", "Rh", "Sn", "Sn"], "cartesian_positions_angstrom": [[0.054, 4.019, -15.09], [-3.184, 4.001, -15.107], [-3.769, 1.404, -15.28], [-8.633, 1.409, -15.228], [-6.394, 0.065, -13.947], [-1.603, 1.368, -13.498], [-8.858, 5.262, -12.732], [-3.956, 0.054, -12.757], [-7.953, 2.664, -12.216], [-4.81, 2.647, -12.216], [-1.608, 3.834, -12.145], [-8.025, 5.178, -10.3], [-4.736, 5.175, -10.309], [-4.798, 3.213, -10.085], [-7.963, 3.217, -10.079], [-1.599, 3.323, -10.0], [-1.595, 5.21, -9.725], [-6.379, 0.602, -9.34], [-6.379, 2.554, -9.212], [-9.534, 2.62, -9.18], [-3.228, 2.618, -9.181], [-3.24, 0.677, -9.146], [-9.519, 0.679, -9.14], [-6.378, 5.178, -7.454], [-6.378, 3.225, -7.371], [-3.196, 3.247, -7.333], [-9.562, 3.248, -7.332], [-9.532, 5.197, -7.297], [-3.226, 5.197, -7.301], [-4.822, 0.642, -6.446], [-7.934, 0.643, -6.446], [-1.597, 0.646, -6.432], [-4.799, 2.599, -6.435], [-7.958, 2.599, -6.436], [-1.596, 2.604, -6.43], [-4.793, 0.0, -4.6], [-4.784, 3.239, -4.598], [-1.595, 0.001, -4.589], [-1.594, 3.241, -4.593], [-7.961, 0.0, -4.6], [-7.97, 3.239, -4.598], [-6.377, 2.599, -3.682], [-6.377, 0.642, -3.682], [-3.188, 2.599, -3.682], [-3.188, 0.642, -3.682], [0.0, 2.599, -3.682], [0.0, 0.642, -3.682], [-3.188, 0.002, -1.841], [-3.188, 3.239, -1.841], [0.0, 0.002, -1.841], [0.0, 3.239, -1.841], [-6.377, 0.002, -1.841], [-6.377, 3.239, -1.841], [-4.783, 2.599, -0.92], [-4.783, 0.642, -0.92], [-1.594, 2.599, -0.92], [-1.594, 0.642, -0.92], [-7.971, 2.599, -0.92], [-7.971, 0.642, -0.92], [-1.594, 0.002, 0.92], [-1.594, 3.239, 0.92], [-7.971, 0.002, 0.92], [-7.971, 3.239, 0.92], [-4.783, 0.002, 0.92], [-4.783, 3.239, 0.92], [-3.188, 2.599, 1.841], [-3.188, 0.642, 1.841], [0.0, 2.599, 1.841], [0.0, 0.642, 1.841], [-6.377, 2.599, 1.841], [-6.377, 0.642, 1.841], [0.0, 0.002, 3.682], [0.0, 3.239, 3.682], [-6.377, 0.002, 3.682], [-6.377, 3.239, 3.682], [-3.188, 0.002, 3.682], [-3.188, 3.239, 3.682], [-1.601, 2.601, 4.606], [-1.596, 0.644, 4.6], [-7.971, 2.595, 4.588], [-7.971, 0.642, 4.592], [-4.776, 2.601, 4.606], [-4.781, 0.644, 4.6], [-7.972, 5.188, 6.426], [-1.607, 5.201, 6.44], [-4.773, 5.201, 6.44], [-7.972, 3.234, 6.422], [-1.615, 3.244, 6.454], [-4.764, 3.244, 6.453], [0.0, 0.64, 7.337], [-6.378, 0.64, 7.34], [-0.009, 2.593, 7.327], [-6.37, 2.593, 7.326], [-3.19, 0.654, 7.372], [-3.19, 2.61, 7.429], [-0.022, 5.187, 9.17], [-6.359, 5.187, 9.174], [-9.553, 3.234, 9.16], [-6.395, 3.234, 9.159], [-3.19, 5.231, 9.227], [-3.191, 3.278, 9.302], [-7.974, 2.491, 10.024], [-7.974, 0.57, 10.095], [-4.796, 0.708, 10.075], [-1.584, 0.706, 10.068], [-1.545, 2.672, 10.227], [-4.838, 2.673, 10.224], [-7.979, 4.521, 11.969], [-4.726, 0.382, 12.243], [-1.633, 0.397, 12.237], [-0.71, 3.077, 12.628], [-5.692, 3.086, 12.617], [-7.954, 1.714, 13.469], [-3.173, 2.949, 13.826], [-5.423, 1.587, 14.94], [-0.703, 1.615, 15.022], [-9.548, 4.223, 15.058], [-6.375, 4.207, 15.035], [-3.173, 0.222, 15.678], [-7.989, 1.464, 16.604], [-5.654, 5.368, 17.364], [-4.662, 2.732, 17.327], [-1.701, 2.747, 17.349], [-1.013, 5.364, 17.386], [-7.882, 3.943, 18.192], [-3.157, 5.196, 19.154]]}}, {"contact_face": "(110)", "contact_strains_percent": [1.5, -5.9], "area_angstrom2": 49.7, "formula": "Ga48N48Rh15Sn27", "electron_barrier_eV": 1.22, "hole_barrier_eV": 1.93, "interface_energy_J_per_m2": 1.59, "rough_electron_barriers_at_the_semiconductors_upper_and_lower_faces_from_the_field_in_its_middle_eV": [1.3, 1.15], "k_mesh": [6, 4, 1], "largest_force_eV_per_angstrom": 0.059, "relaxation_settled": true, "thickest_mixed_layer_angstrom": 0.0, "contact_atoms": 42, "contact_atoms_over_3.6_angstrom_from_the_semiconductors": 30, "structure_from_the_learned_potential": {"lattice_angstrom": [[0.0, 5.194, 0.0], [-9.565, 0.0, 0.0], [-1.809, -0.028, 38.808]], "species": ["Sn", "Sn", "Sn", "Sn", "Sn", "Sn", "Rh", "Rh", "Rh", "Sn", "N", "Ga", "N", "Ga", "Ga", "N", "N", "Ga", "N", "Ga", "N", "Ga", "Ga", "N", "N", "Ga", "Ga", "N", "N", "N", "N", "Ga", "Ga", "Ga", "Ga", "N", "Ga", "N", "Ga", "N", "Ga", "N", "Ga", "N", "Ga", "N", "Ga", "N", "Ga", "N", "Ga", "N", "Ga", "N", "Ga", "N", "Ga", "N", "Ga", "N", "Ga", "N", "Ga", "N", "Ga", "N", "Ga", "N", "Ga", "N", "Ga", "N", "Ga", "N", "Ga", "N", "Ga", "N", "Ga", "N", "Ga", "N", "Ga", "Ga", "Ga", "N", "N", "N", "N", "N", "Ga", "Ga", "N", "Ga", "Ga", "Ga", "N", "N", "Ga", "N", "N", "N", "Ga", "N", "Ga", "Ga", "Sn", "Sn", "Rh", "Rh", "Rh", "Rh", "Sn", "Sn", "Sn", "Sn", "Sn", "Sn", "Sn", "Sn", "Rh", "Rh", "Rh", "Rh", "Sn", "Sn", "Sn", "Sn", "Sn", "Sn", "Sn", "Sn", "Rh", "Rh", "Rh", "Rh", "Sn", "Sn"], "cartesian_positions_angstrom": [[-1.377, 1.623, -14.836], [-9.396, 4.128, -14.662], [-4.673, 1.677, -14.511], [-6.296, 4.266, -14.43], [-3.316, 4.647, -13.01], [-7.621, 1.36, -12.696], [-0.896, 0.299, -12.582], [-5.236, 3.051, -12.333], [-7.995, 3.936, -12.231], [-0.928, 2.848, -11.938], [-4.811, 3.206, -10.17], [-1.54, 5.228, -10.157], [-8.004, 3.249, -10.056], [-8.009, 5.156, -10.011], [-4.797, 5.089, -10.014], [-1.561, 3.264, -9.96], [-3.192, 0.63, -9.27], [-6.389, 2.589, -9.257], [-6.37, 0.64, -9.228], [-3.212, 2.583, -9.26], [-9.56, 0.662, -9.123], [-9.539, 2.6, -9.082], [-3.183, 5.177, -7.372], [-3.202, 3.222, -7.395], [-6.379, 3.223, -7.385], [-6.377, 5.177, -7.342], [-9.567, 5.19, -7.297], [-9.557, 3.244, -7.277], [-4.777, 0.632, -6.46], [-1.614, 0.641, -6.439], [-7.956, 0.64, -6.428], [-4.785, 2.593, -6.454], [-1.617, 2.598, -6.43], [-7.949, 2.595, -6.413], [-4.781, -0.001, -4.601], [-4.784, 3.234, -4.614], [-1.599, -0.0, -4.589], [-1.6, 3.239, -4.599], [-7.967, -0.001, -4.582], [-7.966, 3.24, -4.588], [-6.377, 2.599, -3.682], [-6.377, 0.642, -3.682], [-3.188, 2.599, -3.682], [-3.188, 0.642, -3.682], [0.0, 2.599, -3.682], [0.0, 0.642, -3.682], [-3.188, 0.002, -1.841], [-3.188, 3.239, -1.841], [0.0, 0.002, -1.841], [0.0, 3.239, -1.841], [-6.377, 0.002, -1.841], [-6.377, 3.239, -1.841], [-4.783, 2.599, -0.92], [-4.783, 0.642, -0.92], [-1.594, 2.599, -0.92], [-1.594, 0.642, -0.92], [-7.971, 2.599, -0.92], [-7.971, 0.642, -0.92], [-1.594, 0.002, 0.92], [-1.594, 3.239, 0.92], [-7.971, 0.002, 0.92], [-7.971, 3.239, 0.92], [-4.783, 0.002, 0.92], [-4.783, 3.239, 0.92], [-3.188, 2.599, 1.841], [-3.188, 0.642, 1.841], [0.0, 2.599, 1.841], [0.0, 0.642, 1.841], [-6.377, 2.599, 1.841], [-6.377, 0.642, 1.841], [0.0, 0.002, 3.682], [0.0, 3.239, 3.682], [-6.377, 0.002, 3.682], [-6.377, 3.239, 3.682], [-3.188, 0.002, 3.682], [-3.188, 3.239, 3.682], [-1.589, 2.601, 4.606], [-1.592, 0.643, 4.601], [-7.976, 2.601, 4.606], [-7.974, 0.643, 4.601], [-4.782, 2.6, 4.588], [-4.783, 0.648, 4.576], [-4.781, 5.197, 6.394], [-7.984, 5.2, 6.435], [-1.58, 5.2, 6.435], [-4.781, 3.244, 6.432], [-1.577, 3.242, 6.461], [-7.987, 3.242, 6.461], [-6.366, 0.651, 7.305], [-3.198, 0.651, 7.306], [-6.38, 2.602, 7.338], [-3.182, 2.603, 7.341], [0.001, 0.636, 7.38], [0.0, 2.596, 7.42], [-6.342, 5.201, 9.118], [-3.22, 5.202, 9.12], [-6.369, 3.259, 9.193], [-3.194, 3.26, 9.196], [0.002, 5.187, 9.23], [-0.002, 3.236, 9.308], [-7.927, 0.671, 9.999], [-1.634, 0.674, 9.998], [-4.783, 2.546, 10.026], [-4.782, 0.651, 10.056], [-7.933, 2.631, 10.223], [-1.634, 2.633, 10.234], [-7.353, 0.202, 11.983], [-2.192, 0.199, 11.982], [-4.747, 1.106, 12.315], [-7.243, 2.785, 12.742], [-2.323, 2.799, 12.766], [-9.56, 4.338, 13.048], [-4.8, 3.753, 12.984], [-9.562, 1.708, 13.508], [-3.369, 1.477, 14.866], [-6.39, 1.452, 14.928], [-7.899, 4.176, 15.106], [-1.64, 4.137, 15.07], [-0.024, 1.578, 16.465], [-4.861, 4.105, 16.316], [-0.046, 4.172, 17.315], [-4.85, 1.541, 17.183], [-2.457, 0.267, 17.241], [-7.23, 2.856, 17.427], [-2.47, 2.857, 18.046], [-7.21, 0.264, 18.164], [-0.817, 0.316, 19.568], [-5.616, 2.913, 19.597], [-8.848, 2.813, 19.643], [-4.076, 0.22, 19.528], [-7.239, 0.261, 21.147], [-2.435, 2.86, 21.016], [-7.252, 2.848, 21.903], [-2.447, 0.255, 21.697], [-0.043, 4.169, 21.97], [-4.852, 1.583, 21.876], [-0.029, 1.557, 22.868], [-4.873, 4.176, 22.771]]}, "structure_relaxed_in_r2scan": {"lattice_angstrom": [[0.0, 5.194, 0.0], [-9.565, 0.0, 0.0], [-1.782, -0.071, 38.844]], "species": ["Sn", "Sn", "Sn", "Sn", "Sn", "Sn", "Rh", "Rh", "Rh", "Sn", "N", "Ga", "N", "Ga", "Ga", "N", "N", "Ga", "N", "Ga", "N", "Ga", "Ga", "N", "N", "Ga", "Ga", "N", "N", "N", "N", "Ga", "Ga", "Ga", "Ga", "N", "Ga", "N", "Ga", "N", "Ga", "N", "Ga", "N", "Ga", "N", "Ga", "N", "Ga", "N", "Ga", "N", "Ga", "N", "Ga", "N", "Ga", "N", "Ga", "N", "Ga", "N", "Ga", "N", "Ga", "N", "Ga", "N", "Ga", "N", "Ga", "N", "Ga", "N", "Ga", "N", "Ga", "N", "Ga", "N", "Ga", "N", "Ga", "Ga", "Ga", "N", "N", "N", "N", "N", "Ga", "Ga", "N", "Ga", "Ga", "Ga", "N", "N", "Ga", "N", "N", "N", "Ga", "N", "Ga", "Ga", "Sn", "Sn", "Rh", "Rh", "Rh", "Rh", "Sn", "Sn", "Sn", "Sn", "Sn", "Sn", "Sn", "Sn", "Rh", "Rh", "Rh", "Rh", "Sn", "Sn", "Sn", "Sn", "Sn", "Sn", "Sn", "Sn", "Rh", "Rh", "Rh", "Rh", "Sn", "Sn"], "cartesian_positions_angstrom": [[-1.391, 1.638, -14.852], [-9.428, 4.146, -14.676], [-4.672, 1.707, -14.508], [-6.318, 4.296, -14.432], [-3.315, 4.627, -13.03], [-7.686, 1.395, -12.706], [-0.901, 0.309, -12.586], [-5.263, 3.086, -12.313], [-8.003, 3.962, -12.234], [-0.94, 2.857, -11.94], [-4.808, 3.212, -10.146], [-1.54, 5.241, -10.161], [-8.003, 3.271, -10.04], [-8.0, 5.178, -10.023], [-4.796, 5.092, -10.043], [-1.553, 3.276, -9.953], [-3.194, 0.636, -9.268], [-6.39, 2.599, -9.255], [-6.364, 0.647, -9.221], [-3.207, 2.587, -9.259], [-9.556, 0.675, -9.122], [-9.536, 2.614, -9.079], [-3.184, 5.18, -7.382], [-3.2, 3.226, -7.388], [-6.379, 3.229, -7.374], [-6.374, 5.181, -7.348], [-9.565, 5.193, -7.305], [-9.556, 3.25, -7.266], [-4.774, 0.635, -6.457], [-1.613, 0.643, -6.439], [-7.954, 0.644, -6.426], [-4.784, 2.595, -6.455], [-1.616, 2.6, -6.432], [-7.949, 2.598, -6.412], [-4.781, -0.001, -4.604], [-4.783, 3.235, -4.61], [-1.6, -0.0, -4.594], [-1.6, 3.239, -4.595], [-7.967, -0.001, -4.586], [-7.965, 3.241, -4.582], [-6.377, 2.599, -3.682], [-6.377, 0.642, -3.682], [-3.188, 2.599, -3.682], [-3.188, 0.642, -3.682], [0.0, 2.599, -3.682], [0.0, 0.642, -3.682], [-3.188, 0.002, -1.841], [-3.188, 3.239, -1.841], [0.0, 0.002, -1.841], [0.0, 3.239, -1.841], [-6.377, 0.002, -1.841], [-6.377, 3.239, -1.841], [-4.783, 2.599, -0.92], [-4.783, 0.642, -0.92], [-1.594, 2.599, -0.92], [-1.594, 0.642, -0.92], [-7.971, 2.599, -0.92], [-7.971, 0.642, -0.92], [-1.594, 0.002, 0.92], [-1.594, 3.239, 0.92], [-7.971, 0.002, 0.92], [-7.971, 3.239, 0.92], [-4.783, 0.002, 0.92], [-4.783, 3.239, 0.92], [-3.188, 2.599, 1.841], [-3.188, 0.642, 1.841], [0.0, 2.599, 1.841], [0.0, 0.642, 1.841], [-6.377, 2.599, 1.841], [-6.377, 0.642, 1.841], [0.0, 0.002, 3.682], [0.0, 3.239, 3.682], [-6.377, 0.002, 3.682], [-6.377, 3.239, 3.682], [-3.188, 0.002, 3.682], [-3.188, 3.239, 3.682], [-1.59, 2.6, 4.609], [-1.591, 0.644, 4.598], [-7.976, 2.6, 4.608], [-7.974, 0.644, 4.597], [-4.782, 2.599, 4.59], [-4.782, 0.649, 4.57], [-4.782, 5.198, 6.391], [-7.985, 5.201, 6.436], [-1.579, 5.201, 6.437], [-4.782, 3.246, 6.428], [-1.578, 3.244, 6.46], [-7.989, 3.244, 6.458], [-6.365, 0.656, 7.292], [-3.199, 0.656, 7.295], [-6.381, 2.605, 7.34], [-3.185, 2.604, 7.344], [0.001, 0.641, 7.378], [-0.0, 2.597, 7.424], [-6.339, 5.212, 9.11], [-3.226, 5.212, 9.113], [-6.37, 3.269, 9.184], [-3.198, 3.268, 9.192], [0.004, 5.191, 9.233], [-0.003, 3.243, 9.301], [-7.921, 0.685, 9.994], [-1.638, 0.682, 9.991], [-4.787, 2.563, 10.04], [-4.783, 0.672, 10.038], [-7.929, 2.647, 10.229], [-1.64, 2.642, 10.23], [-7.333, 0.21, 11.978], [-2.2, 0.198, 11.978], [-4.737, 1.124, 12.322], [-7.232, 2.799, 12.746], [-2.313, 2.798, 12.757], [-9.555, 4.316, 12.993], [-4.795, 3.783, 13.055], [-9.552, 1.688, 13.498], [-3.378, 1.478, 14.86], [-6.439, 1.482, 14.975], [-7.911, 4.18, 15.116], [-1.605, 4.104, 15.064], [-0.013, 1.542, 16.457], [-4.862, 4.082, 16.297], [-0.051, 4.131, 17.35], [-4.856, 1.512, 17.213], [-2.428, 0.292, 17.174], [-7.239, 2.824, 17.425], [-2.48, 2.862, 18.027], [-7.204, 0.236, 18.184], [-0.823, 0.304, 19.567], [-5.614, 2.895, 19.607], [-8.847, 2.801, 19.662], [-4.072, 0.207, 19.513], [-7.246, 0.259, 21.19], [-2.437, 2.837, 21.036], [-7.262, 2.855, 21.992], [-2.475, 0.228, 21.699], [-0.063, 4.161, 21.97], [-4.865, 1.566, 21.881], [-0.015, 1.541, 22.878], [-4.874, 4.158, 22.784]]}}], "notes_on_the_results": {"notes": ["the search could add or remove atoms at the chemical potentials given, as if from a reservoir, and the interface energy includes what that gained; had the two crystals been their only source, with pure elements left over, the same cells would give 1.52 J/m², or less if those elements reacted in turn"]}, "run_times": ["structure search with the learned potential PET-MAD, 2 runs (126 to 138 atoms): 602 to 857 s each on 16 vCPUs (AMD EPYC).", "r²SCAN relaxation in our DFT code, 2 runs (126 to 138 atoms): 227 to 239 s each on 16 vCPUs (AMD EPYC).", "r²SCAN single point in our DFT code (126 atoms): 452 s on 16 vCPUs (AMD EPYC).", "r²SCAN single point in our DFT code (138 atoms): 270 s on 16 vCPUs (AMD EPYC)."]}